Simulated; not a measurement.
{"formula": "Ca4Bi2O", "space_group": "I4/mmm", "property": "lattice thermal conductivity", "of": {"temperature_K": 300}, "method": {"name": "the phonons' Boltzmann equation with three-phonon, four-phonon and isotope scattering, and wave-like tunnelling between branches, on forces from r²SCAN+rVV10", "program": "The DFT code, phono3py 4.13 and FourPhonon 1.3, with our own scripts for the force constants", "known_error": "In our tests near 300 K, some in PBEsol, crystals that were too anharmonic for this method or had imaginary modes came out at 0.3 to 4 times the measured value."}, "notes": ["The crystal is taken as perfectly ordered, and any mixing of its elements on one kind of site, as in a solid solution, would usually lower the conductivity, and greatly if their masses differ widely.", "Wavevectors q are in the reciprocal axes of the conventional cell.", "The vibrations are calculated without spin–orbit coupling, which can shift them with such heavy atoms.", "The remaining notes are on the crystal's structure and ground state.", "Without spin–orbit coupling, the gap in r²SCAN+rVV10 of a compound of Pb, Bi or Po can be far wider than the real one, as it is in PbTe and Bi₂Te₃.", "With spin–orbit coupling a gap in r²SCAN+rVV10 is usually too narrow, so it needn't be nearer the real one than the gap without."], "caution": "Some of these results are doubtful; see the notes after them.", "structure": {"cell": {"a": 4.716, "c": 16.418}, "sites": [["Ca", "4c", 0, 0.5, 0], ["Ca", "4e", 0, 0, 0.1631], ["Bi", "4e", 0, 0, 0.3594], ["O", "2a", 0, 0, 0]], "relaxed_in": "r²SCAN+rVV10", "starting_structure": "a calculated one from the Materials Project"}, "values": {"conductivity_W_per_m_K": null}, "ground_state": {"method": "r²SCAN+rVV10", "program": "dft", "energy_above_hull_meV_per_atom": 0, "magnetic_order": "none"}, "notes_on_the_results": {"notes": ["The conductivity isn't settled, since at 300 K the calculated widths of its phonons are on average 28.4% of their frequencies, counting none as over 100%, and we trust this perturbation theory only up to 8%. Without four-phonon scattering, whose calculated rates are unsure once they are so high, the mean width would be 12.3%. The fitted force constants give no imaginary phonon.", "The solution itself came to 1.09 W/(m K), as a mean over directions. That and the figures below may be far off, and count as no values. In our tests, crystals that were too anharmonic mostly came out at 0.4 to 0.9 times their measured conductivities, but CuI at 4 times. The force constants were fitted to the forces in 98 randomly displaced supercells, with Born charges found by perturbation theory with r²SCAN.", "By direction, the solution came to 1.28 W/(m K) in the plane of a and b, and 0.70 along c.", "The heat capacity is 1.49 MJ/(m³ K). In displacements as large as classical thermal motion's, the cubic forces are 16% of the harmonic ones. The strongest bonds set that figure, which says little of a loosely held atom. Over all the modes, most of which carry little heat, the phonons' widths are on average 28.4% of their frequencies, and would be 12.3% without four-phonon scattering. Four-phonon collisions make 29% of the scattering of those that carry the heat.", "Half of the heat is carried by phonons below 57 cm⁻¹, and nine tenths below 283, in a spectrum that reaches 408. Half is carried by free paths of over 8.3 nm, in modes that hold 0.89% of the heat capacity. Half is carried by phonons that are faster than 2.2 km/s, and half by those that live longer than 5.1 ps. These medians follow whichever modes still carry the heat, so more scattering can raise them.", "By frequency, in steps of 50 cm⁻¹ from zero, the shares of the heat are 47, 14, 4, 10, 11, 7 and 4%, with 4% above 350. By branch, counted from the lowest at each wavevector, the first 6 carry 10, 36, 8, 3, 3 and 0%, and the other 15 together 39%.", "These are the 8 modes with the largest shares of the heat on this mesh of 1,690 wavevectors, each with its number of equivalent wavevectors, its frequency, speed and lifetime, and their joint share: branch 2 at q = (1/13, 1/13, 1/5), ×8, 22 cm⁻¹, 2.4 km/s, 63 ps, 6.2%; branch 2 at q = (1/13, 0, 1/5), ×8, 18 cm⁻¹, 2.6 km/s, 39 ps, 5.1%; branch 2 at q = (1/13, 0, 0), ×4, 16 cm⁻¹, 2.8 km/s, 41 ps, 4.0%; branch 2 at q = (1/13, 1/13, 0), ×4, 20 cm⁻¹, 2.5 km/s, 66 ps, 4.0%; branch 1 at q = (0, 0, 1/5), ×2, 9 cm⁻¹, 2.2 km/s, 200 ps, 3.8%; branch 2 at q = (0, 0, 1/5), ×2, 9 cm⁻¹, 2.2 km/s, 200 ps, 3.8%; branch 3 at q = (1/13, 0, 0), ×4, 23 cm⁻¹, 4.1 km/s, 15 ps, 3.2%; branch 3 at q = (1/13, 0, 1/5), ×8, 27 cm⁻¹, 3.8 km/s, 9.1 ps, 2.5%. The modes nearest Γ also stand for the longer waves that the mesh misses, so their shares, and those of the lowest frequencies, depend on the mesh. The four-phonon rates are sampled at random, so the lifetime and share of a mode that is scattered mostly that way can be far off.", "It would be 125% higher without four-phonon scattering, 1% higher with one isotope of each element, and 4% higher by relaxation times. The rise without four-phonon scattering is more than those collisions' share suggests, partly since it rests on modes with little other scattering, which are sampled coarsely. Tunnelling between modes gives 17% of it, or 0.18 W/(m K), which is left out of the shares of the heat above. Tunnelling isn't calculated again for any figure in grains, with one isotope or without four-phonon scattering. Our own correction for the longest sound waves, which phono3py's mesh samples poorly, gives 9% of the conductivity. In grains of 100 nm, whose walls scatter every phonon, it is 0.83 W/(m K), or 76% as much.", "At 300 K its phonons are strongly damped. Heat then also shifts their frequencies, which is left out, and can change the value by a third or more.", "A separate calculation of its harmonic spectrum, by frozen waves, found no imaginary mode at its own wavevectors."]}, "run_times": {"this_property": ["Drawing of randomly displaced supercells: 1 s on 4 vCPUs (Intel Xeon).", "r²SCAN+rVV10 single point, 60 runs: from 20 s (28 atoms, 12 k-points) to 74 s (35 atoms, 8 k-points) on 16 vCPUs, summing to 32 min.", "r²SCAN+rVV10 single point, 42 runs: from 40 s (21 atoms, 12 k-points) to 98 s (28 atoms, 2×2×2 k-mesh) on 4 vCPUs, summing to 47 min.", "r²SCAN DFPT permittivity and Born charges with their ground state (7 atoms, 147 k-points, 384-point k-mesh for the field's response in a reduced basis): 94 s on 16 vCPUs (AMD EPYC).", "phono3py and FourPhonon, phonon Boltzmann transport with three-phonon scattering and randomly sampled four-phonon processes, after a fit of force constants to given forces (7 atoms, 1,690 three-phonon q-points): 4.0 min on 16 vCPUs (AMD EPYC).", "Together these used 13 vCPU-hours."]}}